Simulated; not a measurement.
{"formula": "Mg4In5Al", "space_group": "P4/mmm", "property": "Bader charges", "method": {"name": "r²SCAN, with Bader's analysis of the density", "program": "our DFT code", "known_error": "In our tests on over 100 crystals, our DFT code's and VASP's mean charges of an element differed by 0.01 e in the median, and by about 0.3 e at most, in perchlorates, where our DFT code's match a calculation with all the electrons."}, "notes": ["Sites are numbered by element in the order of the structure's list, and are given only where an element's atoms differ by 0.05 e or more.", "A Bader charge is not an oxidation state: in a salt it's usually smaller, and in an alloy it also counts how the atoms share the space.", "Our own script averages the atoms' charges, and gives any maximum of the density on a bond between two like atoms of a non-metal or metalloid to those atoms.", "Electrons between the atoms, as in an electride, count as an atom's unless the density has a maximum there."], "structure": {"cell": {"a": 3.215, "c": 21.661}, "sites": [["Mg", "2g", 0, 0, 0.101], ["Mg", "2g", 0, 0, 0.3022], ["In", "1c", 0.5, 0.5, 0], ["In", "2h", 0.5, 0.5, 0.2016], ["In", "2h", 0.5, 0.5, 0.4045], ["Al", "1b", 0, 0, 0.5]], "relaxed_in": "r²SCAN", "starting_structure": "a calculated one from the Alexandria database"}, "values": {"mean_charges_e": {"Mg": 1.42, "In": -1.18, "Al": 0.22}, "charges_of_unlike_sites_e": {"In1": -1.42, "In2": -1.45, "In3": -0.79}, "mean_basin_volumes_Å3": {"Mg": 8.2, "In": 34.4, "Al": 18.8}}, "ground_state": {"method": "r²SCAN", "program": "our DFT code", "energy_above_hull_meV_per_atom": 45, "magnetic_order": "none"}, "run_times": {"this_property": ["Our DFT code, r²SCAN single point with Bader charges (10 atoms, 484 k-points): 30 s on 4 vCPUs (Intel Xeon)."]}}